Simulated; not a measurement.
{"formula": "Ca3SiO", "space_group": "Pm-3m", "property": "lattice thermal conductivity", "of": {"temperature_K": 300}, "method": {"name": "harmonic phonons by finite displacements in r²SCAN", "program": "Our DFT code for the forces and phonopy 4.13 for the interpolation, with our own scripts for the force constants and sums", "known_error": "In our tests of r²SCAN, 11 of 136 crystals with a measured structure had an imaginary mode, and in 7 crystals whose lowest mode was at 20i to 73i cm⁻¹, VASP's lay within 9 cm⁻¹ of it."}, "caution": "Some of these results are doubtful; see the notes after them.", "values": {"conductivity_W_per_m_K": null}, "structure": {"cell": {"a": 4.696}, "sites": [["Ca", "3c", 0, 0.5, 0.5], ["Si", "1a", 0, 0, 0], ["O", "1b", 0.5, 0.5, 0.5]], "relaxed_in": "r²SCAN", "starting_structure": "a calculated one from the Open Quantum Materials Database"}, "ground_state": {"method": "r²SCAN", "program": "our DFT code", "energy_above_hull_meV_per_atom": 0, "magnetic_order": "none"}, "notes_on_the_results": {"notes": ["No conductivity was calculated, since the Boltzmann equation needs every phonon to be real.", "With so small a gap the electrons are smeared by 0.15 eV, as a metal's are, which can put some of them across it.", "There are imaginary modes at 2 of the 6 wavevectors that were calculated. The lowest calculated mode is 38i cm⁻¹ at R. It has 100% of its kinetic energy on Ca. Ca moves furthest. So the crystal would distort at 0 K, unless zero-point motion prevents it. Heat can make such a structure stable, which harmonic phonons can't show.", "The remaining notes are on the crystal's structure and ground state.", "In r²SCAN, a gap as narrow as this crystal's is often half the real one, or less."]}, "run_times": {"this_property": ["Our DFT code, r²SCAN single point, 2 runs (5 atoms): 9 s (2,048 k-points) and 10 s (864 k-points) on 4 vCPUs (AMD EPYC).", "Our DFT code, r²SCAN single point, 18 runs: from 12 s (5 atoms, 864 k-points) to 72 s (10 atoms, 1,024 k-points) on 16 vCPUs (AMD EPYC), summing to 10 min.", "phonopy, phonon spectrum and thermal properties from given force constants (5 atoms): 1 s on 4 vCPUs (Intel Xeon).", "phonopy, phonon density of states from given force constants (5 atoms): 2 s on 4 vCPUs (Intel Xeon).", "Together these used 2.7 vCPU-hours."]}}